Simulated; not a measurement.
{"series": "Ions by the loss of X from P(OtBu)X2, in the gas", "what_changes": "the ligand X", "about": "These values are gathered from the members' own records, and the series may have further members that aren't given here. A pair of members is compared in the methods that have both. The methods disagree on it if two put it in opposite orders, each by more than any stated margin, and it's otherwise too close to tell if one is within that margin. Signs are counted likewise. A percentage is null where the mean size is within the margin. Agreement between methods doesn't show that they're right.", "quantities": [{"quantity": "the threshold at 0 K of dissociative attachment, with the electron on what is lost, in eV", "methods_and_checks": ["A threshold is the least energy that an electron has to bring for the parts at rest, with no barrier or resonance calculated, and a negative one means that the step gives out energy. Single points in PySCF, in a triple-zeta basis with diffuse functions (quadruple zeta for CCSD(T)), on ωB97X-D3(BJ) structures, with a shared spin–orbit shift and, unless the value is vertical, zero-point energy. A member may never have been made. Each ion has the lowest form that any start reached. Other isomers weren't searched for, and may lie lower. Thresholds of attachment aren't checked against measurements."], "members": [{"member": "e⁻ + PH2(OtBu) → PH(OtBu) + H⁻ (X = H)", "ωB97M-V": 2.48, "PBE0-D3(BJ)": 2.51, "r²SCAN-D4": 2.4, "B2GP-PLYP-D3(BJ)": 2.63, "CCSD(T)": 2.51}, {"member": "e⁻ + PMe2(OtBu) → PMe(OtBu) + CH3⁻ (X = Me)", "ωB97M-V": 3.02, "PBE0-D3(BJ)": 3.02, "r²SCAN-D4": 2.88, "B2GP-PLYP-D3(BJ)": 2.98, "CCSD(T)": 2.98}, {"member": "e⁻ + PCl2(OtBu) → PCl(OtBu) + Cl⁻ (X = Cl)", "ωB97M-V": -0.06, "PBE0-D3(BJ)": -0.09, "r²SCAN-D4": -0.14, "B2GP-PLYP-D3(BJ)": -0.12, "CCSD(T)": -0.09}], "agreement": {"margin": 0.05, "all methods": {"on_each_member's_sign": {"agree": 3, "disagree": 0}, "on_each_pair's_order": {"agree": 3, "disagree": 0}}, "PBE0-D3(BJ) against ωB97M-V": {"on_each_member's_sign": {"agree": 3, "disagree": 0}, "on_each_pair's_order": {"agree": 3, "disagree": 0}, "mean_difference": 0.0, "mean_absolute_difference_as_percent_of_the_mean_size": 1.1, "mean_absolute_difference_in_changes_between_members_as_percent_of_their_mean_size": 1.9}, "r²SCAN-D4 against ωB97M-V": {"on_each_member's_sign": {"agree": 3, "disagree": 0}, "on_each_pair's_order": {"agree": 3, "disagree": 0}, "mean_difference": -0.1, "mean_absolute_difference_as_percent_of_the_mean_size": 5.4, "mean_absolute_difference_in_changes_between_members_as_percent_of_their_mean_size": 1.9}, "B2GP-PLYP-D3(BJ) against ωB97M-V": {"on_each_member's_sign": {"agree": 3, "disagree": 0}, "on_each_pair's_order": {"agree": 3, "disagree": 0}, "mean_difference": 0.0167, "mean_absolute_difference_as_percent_of_the_mean_size": 4.5, "mean_absolute_difference_in_changes_between_members_as_percent_of_their_mean_size": 6.8}, "CCSD(T) against ωB97M-V": {"on_each_member's_sign": {"agree": 3, "disagree": 0}, "on_each_pair's_order": {"agree": 3, "disagree": 0}, "mean_difference": -0.0133, "mean_absolute_difference_as_percent_of_the_mean_size": 1.8, "mean_absolute_difference_in_changes_between_members_as_percent_of_their_mean_size": 2.3}}}, {"quantity": "the threshold at 0 K of dissociative ionisation, in eV", "methods_and_checks": ["A threshold is the least energy that an electron has to bring for the parts at rest, with no barrier or resonance calculated, and a negative one means that the step gives out energy. Single points in PySCF, in a triple-zeta basis with diffuse functions (quadruple zeta for CCSD(T)), on ωB97X-D3(BJ) structures, with a shared spin–orbit shift and, unless the value is vertical, zero-point energy. A member may never have been made. Each ion has the lowest form that any start reached. Other isomers weren't searched for, and may lie lower. The check that follows covers only the members that are marked as within it. On 16 measured thresholds of dissociative ionisation (of halomethanes, three hydrides and three carbonyls), ωB97M-V is off by a mean of 0.25 eV (2.1%), which passes the limit of 3% that was set beforehand, as do its trends."], "members": [{"member": "e⁻ + PH2(OtBu) → PH(OtBu)⁺ + H + 2 e⁻ (X = H)", "ωB97M-V": 10.53, "PBE0-D3(BJ)": 10.58, "r²SCAN-D4": 10.58, "B2GP-PLYP-D3(BJ)": 10.47, "CCSD(T)": 10.6}, {"member": "e⁻ + PMe2(OtBu) → PMe(OtBu)⁺ + CH3 + 2 e⁻ (X = Me)", "ωB97M-V": 9.74, "PBE0-D3(BJ)": 9.79, "r²SCAN-D4": 9.59, "B2GP-PLYP-D3(BJ)": 9.67, "CCSD(T)": 9.81}, {"member": "e⁻ + PCl2(OtBu) → PCl(OtBu)⁺ + Cl + 2 e⁻ (X = Cl)", "ωB97M-V": 10.51, "PBE0-D3(BJ)": 10.61, "r²SCAN-D4": 10.57, "B2GP-PLYP-D3(BJ)": 10.42, "CCSD(T)": 10.5}], "agreement": {"margin": 0.05, "all methods": {"on_each_member's_sign": {"agree": 3, "disagree": 0}, "on_each_pair's_order": {"agree": 2, "disagree": 0, "too_close_to_tell": 1}}, "PBE0-D3(BJ) against ωB97M-V": {"on_each_member's_sign": {"agree": 3, "disagree": 0}, "on_each_pair's_order": {"agree": 2, "disagree": 0, "too_close_to_tell": 1}, "mean_difference": 0.0667, "mean_absolute_difference_as_percent_of_the_mean_size": 0.6, "mean_absolute_difference_in_changes_between_members_as_percent_of_their_mean_size": 6.3}, "r²SCAN-D4 against ωB97M-V": {"on_each_member's_sign": {"agree": 3, "disagree": 0}, "on_each_pair's_order": {"agree": 2, "disagree": 0, "too_close_to_tell": 1}, "mean_difference": -0.0133, "mean_absolute_difference_as_percent_of_the_mean_size": 0.8, "mean_absolute_difference_in_changes_between_members_as_percent_of_their_mean_size": 26.6}, "B2GP-PLYP-D3(BJ) against ωB97M-V": {"on_each_member's_sign": {"agree": 3, "disagree": 0}, "on_each_pair's_order": {"agree": 2, "disagree": 0, "too_close_to_tell": 1}, "mean_difference": -0.0733, "mean_absolute_difference_as_percent_of_the_mean_size": 0.7, "mean_absolute_difference_in_changes_between_members_as_percent_of_their_mean_size": 3.8}, "CCSD(T) against ωB97M-V": {"on_each_member's_sign": {"agree": 3, "disagree": 0}, "on_each_pair's_order": {"agree": 2, "disagree": 0, "too_close_to_tell": 1}, "mean_difference": 0.0433, "mean_absolute_difference_as_percent_of_the_mean_size": 0.5, "mean_absolute_difference_in_changes_between_members_as_percent_of_their_mean_size": 10.1}}}, {"quantity": "the threshold at 0 K of dissociative attachment, with the electron on what remains, in eV", "methods_and_checks": ["A threshold is the least energy that an electron has to bring for the parts at rest, with no barrier or resonance calculated, and a negative one means that the step gives out energy. Single points in PySCF, in a triple-zeta basis with diffuse functions (quadruple zeta for CCSD(T)), on ωB97X-D3(BJ) structures, with a shared spin–orbit shift and, unless the value is vertical, zero-point energy. A member may never have been made. Each ion has the lowest form that any start reached. Other isomers weren't searched for, and may lie lower. Thresholds of attachment aren't checked against measurements."], "members": [{"member": "e⁻ + PH2(OtBu) → PH(OtBu)⁻ + H (X = H)", "ωB97M-V": 2.43, "PBE0-D3(BJ)": 2.38, "r²SCAN-D4": 2.39, "B2GP-PLYP-D3(BJ)": 2.44, "CCSD(T)": 2.41}, {"member": "e⁻ + PMe2(OtBu) → PMe(OtBu)⁻ + CH3 (X = Me)", "ωB97M-V": 2.55, "PBE0-D3(BJ)": 2.54, "r²SCAN-D4": 2.36, "B2GP-PLYP-D3(BJ)": 2.52, "CCSD(T)": 2.48}, {"member": "e⁻ + PCl2(OtBu) → PCl(OtBu)⁻ + Cl (X = Cl)", "ωB97M-V": 2.42, "PBE0-D3(BJ)": 2.47, "r²SCAN-D4": 2.49, "B2GP-PLYP-D3(BJ)": 2.4, "CCSD(T)": 2.3}], "agreement": {"margin": 0.05, "all methods": {"on_each_member's_sign": {"agree": 3, "disagree": 0}, "on_each_pair's_order": {"agree": 0, "disagree": 2, "too_close_to_tell": 1}}, "PBE0-D3(BJ) against ωB97M-V": {"on_each_member's_sign": {"agree": 3, "disagree": 0}, "on_each_pair's_order": {"agree": 2, "disagree": 0, "too_close_to_tell": 1}, "mean_difference": -0.00333, "mean_absolute_difference_as_percent_of_the_mean_size": 1.5, "mean_absolute_difference_in_changes_between_members_as_percent_of_their_mean_size": 76.9}, "r²SCAN-D4 against ωB97M-V": {"on_each_member's_sign": {"agree": 3, "disagree": 0}, "on_each_pair's_order": {"agree": 0, "disagree": 1, "too_close_to_tell": 2}, "mean_difference": -0.0533, "mean_absolute_difference_as_percent_of_the_mean_size": 4.1, "mean_absolute_difference_in_changes_between_members_as_percent_of_their_mean_size": 200.0}, "B2GP-PLYP-D3(BJ) against ωB97M-V": {"on_each_member's_sign": {"agree": 3, "disagree": 0}, "on_each_pair's_order": {"agree": 2, "disagree": 0, "too_close_to_tell": 1}, "mean_difference": -0.0133, "mean_absolute_difference_as_percent_of_the_mean_size": 0.8, "mean_absolute_difference_in_changes_between_members_as_percent_of_their_mean_size": 30.8}, "CCSD(T) against ωB97M-V": {"on_each_member's_sign": {"agree": 3, "disagree": 0}, "on_each_pair's_order": {"agree": 2, "disagree": 0, "too_close_to_tell": 1}, "mean_difference": -0.07, "mean_absolute_difference_as_percent_of_the_mean_size": 2.8, "mean_absolute_difference_in_changes_between_members_as_percent_of_their_mean_size": 76.9}}}]}